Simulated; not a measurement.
{"material": "amorphous Sb₃₃Te₃₅Se₃₂", "nominal_atomic_percent": {"Sb": 33.0, "Se": 32.0, "Te": 35.0}, "how_its_cells_were_made": "A learned potential (a NEP) cooled 6 melts of about 100 atoms (starting temperature 1200 K) at 0.7 K/ps, under 0.3 GPa, and another, PET-MAD, annealed them. VASP, in r²SCAN+rVV10 without spin, then relaxed each glass's atoms and volume at 0 K. The melts were cooled under a load, which was chosen to bring six trial glasses near their measured densities. So fast a quench leaves more disorder than a real glass has, and the composition may really crystallise or unmix.", "cell": "Number 4 of 6. One cell's values scatter about the glass's.", "atoms_in_the_cell": {"Sb": 34, "Se": 33, "Te": 36}, "structure": {"method": "A learned potential's quench, last relaxed in r²SCAN+rVV10 by our DFT code.", "cubic_cell_side_angstrom": 15.003, "positions_angstrom": {"Sb": [[13.19, 9.62, 14.17], [0.75, 12.7, 4.99], [7.13, 13.33, 10.5], [3.6, 10.96, 11.24], [4.59, 8.7, 14.18], [0.99, 11.58, 0.82], [11.33, 1.79, 6.9], [4.13, 13.45, 2.58], [3.34, 14.96, 11.17], [1.63, 5.71, 9.91], [1.54, 3.38, 13.1], [12.72, 3.96, 3.91], [4.52, 2.43, 2.99], [8.96, 8.5, 9.95], [12.52, 2.62, 12.9], [11.68, 7.06, 12.63], [5.0, 8.16, 9.17], [11.52, 8.12, 3.33], [10.04, 2.44, 1.39], [8.09, 13.71, 3.41], [1.26, 5.59, 6.08], [9.33, 4.05, 10.35], [1.14, 0.64, 1.07], [1.32, 4.68, 2.18], [7.85, 14.17, 14.46], [6.02, 7.05, 2.45], [9.05, 9.8, 5.73], [10.15, 5.81, 6.41], [6.21, 3.58, 14.49], [10.69, 14.77, 10.18], [0.51, 10.22, 8.07], [12.83, 13.39, 14.55], [12.02, 11.13, 10.87], [5.84, 2.1, 9.53]], "Se": [[9.05, 9.04, 3.22], [2.76, 2.86, 0.44], [14.68, 9.35, 1.25], [11.29, 1.76, 3.74], [4.57, 14.8, 8.93], [13.84, 9.51, 10.02], [12.82, 4.1, 6.48], [2.95, 13.97, 0.19], [11.01, 0.57, 12.74], [14.91, 3.73, 10.44], [12.51, 2.66, 0.51], [8.26, 2.19, 13.98], [5.87, 12.96, 5.07], [6.28, 0.07, 1.86], [9.78, 14.4, 7.32], [14.63, 12.04, 13.27], [14.05, 10.95, 5.87], [0.17, 2.6, 3.46], [7.43, 7.67, 0.41], [3.32, 4.63, 3.84], [6.86, 4.84, 10.61], [1.17, 12.63, 8.96], [2.59, 8.83, 9.87], [9.73, 8.77, 12.42], [10.14, 10.62, 9.0], [11.73, 7.54, 0.17], [4.41, 2.26, 11.75], [2.51, 10.11, 13.46], [5.92, 9.74, 11.25], [11.87, 2.0, 9.45], [7.83, 0.83, 10.74], [11.4, 11.27, 0.08], [12.93, 13.32, 9.82]], "Te": [[2.38, 10.94, 3.4], [8.12, 1.65, 4.69], [14.55, 5.25, 13.99], [2.23, 0.7, 3.79], [5.48, 1.32, 5.48], [7.97, 11.69, 1.08], [6.02, 10.57, 8.04], [2.78, 12.37, 6.99], [3.6, 7.36, 6.28], [11.8, 12.91, 6.72], [5.28, 5.12, 6.66], [5.28, 13.31, 12.65], [5.36, 11.02, 1.6], [3.39, 7.56, 1.49], [8.54, 3.23, 7.01], [10.16, 4.67, 13.04], [10.74, 11.98, 4.33], [13.69, 0.06, 6.12], [7.7, 7.29, 6.67], [11.68, 8.41, 6.15], [6.87, 4.33, 2.18], [0.07, 0.97, 13.09], [10.81, 6.33, 9.35], [9.06, 12.46, 12.39], [6.94, 6.1, 13.14], [5.98, 10.36, 5.22], [14.75, 6.85, 8.11], [3.99, 6.31, 12.7], [14.92, 6.78, 3.94], [14.15, 13.42, 2.12], [10.29, 5.54, 3.32], [3.3, 3.58, 7.95], [10.12, 14.58, 1.25], [1.05, 1.83, 7.01], [0.76, 1.42, 9.65], [0.91, 7.11, 12.43]]}}, "density": {"method": "The volume that VASP's r²SCAN+rVV10 gave after the learned potential's quench.", "known_error": "It was about 4% under the measured density in 32 chalcogenide glasses and films.", "g_per_cm3": 5.58}, "thermal_conductivity": {"method": "Calculated by the harmonic theory of Allen and Feldman, in r²SCAN+rVV10 without spin, by our plane-wave PAW DFT code. That relaxed the cell's atoms again at its volume, to 0.003 eV/Å, and found its force constants by perturbation theory, at 300 eV and Γ. They were interpolated to 4×4×4 wavevectors. The long-ranged forces of the Born charges are left out in this cell, where the filled and empty levels at that k-point, which may be a defect's, lie within 0.5 eV, and the levels there are smeared by 0.05 eV. A mode's diffusivity sums its couplings to the others by the heat flux, and we gave that sum's delta function a Gaussian's standard deviation of 0.29 meV, which is four spacings of the lower half of the modes. The modes have Bose–Einstein statistics, and the structure is frozen at every temperature. Anharmonicity, the long free paths of sound waves, any electrons' heat and a film's interfaces are left out.", "known_error": "It usually reads low, and it failed its check on changes. For about 35 chalcogenide glasses and films at room temperature, it gave a median of about 0.75 of the measured value, and 0.6 to 1.15 for eight in ten. Most bulk selenides read about 0.7, as did Ge₂Sb₂Te₅, the best-measured film, while one laboratory's films and two Te-rich glasses mostly read high. It followed the changes among bulk Ge–Ga–Se glasses, but among like tellurides it did worse than assuming none. Other temperatures are unchecked, and many such glasses soften or crystallise below 600 K.", "at_300_k_w_per_m_k": 0.158, "along_x_y_and_z_at_300_k_w_per_m_k": [0.17, 0.161, 0.144], "by_temperature_w_per_m_k": {"100 K": 0.146, "150 K": 0.153, "200 K": 0.156, "250 K": 0.158, "300 K": 0.158, "400 K": 0.159, "500 K": 0.16, "600 K": 0.16}}, "run_times": ["r²SCAN+rVV10 relaxation, perturbation theory and Allen–Feldman sums in our DFT code (103 atoms): 3,246 s on 16 vCPUs (AMD EPYC)."]}